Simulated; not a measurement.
{"material": "WB₂ on InAs(110)", "family": "metallic compounds on III–V and II–VI semiconductors", "design": {"semiconductor": "InAs", "face": "(110)", "contact": "WB2"}, "name": "WB₂ on InAs(110)", "semiconductor": "InAs", "semiconductor_face": "(110)", "contact": "WB2", "contact_structure": "relaxed from COD 1510852", "contact_space_group": "P6_3/mmc", "spin": "none, so any magnetic order is left out", "terminating_element": null, "segregated_element": null, "method": "Periodic cells of alternating semiconductor and contact, each with two interfaces and its own orientation of the contact, which takes the strain. The learned potential PET-MAD chose each cell's endings and arrangement. Our DFT code then relaxed all but the semiconductor's middle in r²SCAN (PAW, 480 eV). A barrier joins r²SCAN's Fermi level to the bulk's HSE06 band edges through the electrostatic potential in that middle, with spin–orbit coupling in the valence edge. It and the interface energy are means of the cell's two interfaces. The interface energy is against the bulk semiconductor and the strained contact, whose strain energy is the learned potential's, at the chemical potentials given, which are in the middle of any range that is left free, and against the pure element for any added atoms. That with no reservoir has each cell at the potentials that favour it least, of those that the two crystals allow. A relaxation has settled once its forces are under 0.12 eV/Å and the next step promises under 0.03 eV, or once they are under 0.35 eV/Å and two steps have gained under 0.03 eV.", "check_against_measurements": {"summary": "This method failed its comparison with measurements on such contacts. Against 47 published barriers of cleanly laid contacts on III–V crystals, nearly all pure metals and two on an antimony-covered face, it was 0.30 eV off (root mean square), and 0.19 eV too low on average. The difference between two contacts on one crystal was 0.22 eV off, which is worse than the 0.17 eV of predicting none, though the difference between two semiconductors under one metal did beat that. These compounds, the ordered alloys and interface energies are unchecked. So these values are this method's, and aren't known to be a real contact's.", "properties": {}}, "notes": ["with one cell, the barrier is that of the arrangement found, and another search could give a different one", "arsenic's chemical potential is against its layers as r²SCAN relaxed them, which lie much further apart than in grey arsenic", "every interface is clean and at 0 K; the search lets the outer 3 to 4 Å of each crystal mix, which for a reactive metal can take up most or all of the contact, as that may be only 11 Å thick", "the search is short and can miss the lowest arrangement, and the barriers have no image lowering or band bending", "the k-mesh is shifted to leave out the zone's centre, so states at a band's very edge aren't sampled; a negative barrier means that the Fermi level lies in the band, and its size is rough", "VASP supplied the band edges' small steps from the k-mesh to the true extrema, and the spin–orbit shift"], "caution": "Some of these results are doubtful; see the notes after them.", "electron_barrier_eV": -0.41, "hole_barrier_eV": 0.66, "hse06_band_gap_eV": 0.25, "interface_energy_J_per_m2": 1.97, "interface_energy_with_no_reservoir_J_per_m2": 2.22, "values_are": "means over the cells", "cells_without_a_result": 0, "barrier_standard_error_eV": 0.14, "barrier_standard_error_is": "from the 0.14 eV by which such a contact's cells usually scatter", "chemical_potentials_against_the_elements_eV": {"In": -0.39, "As": -0.39, "W": -0.5, "B": -0.25}, "cells": [{"contact_face": "(0001)", "contact_strains_percent": [6.5, -5.4], "area_angstrom2": 79.1, "formula": "As42B100In42W45", "electron_barrier_eV": -0.41, "hole_barrier_eV": 0.66, "interface_energy_J_per_m2": 1.97, "rough_electron_barriers_at_the_semiconductors_upper_and_lower_faces_from_the_field_in_its_middle_eV": [-0.53, -0.29], "k_mesh": [4, 2, 1], "largest_force_eV_per_angstrom": 0.048, "relaxation_settled": true, "thickest_mixed_layer_angstrom": 0.0, "contact_atoms": 145, "contact_atoms_over_3.6_angstrom_from_the_semiconductors": 106, "structure_from_the_learned_potential": {"lattice_angstrom": [[0.0, 6.108, 0.0], [-12.957, 0.0, 0.0], [0.041, -1.721, 47.603]], "species": ["W", "W", "W", "W", "W", "W", "W", "W", "W", "W", "B", "B", "B", "B", "B", "B", "B", "B", "B", "B", "B", "B", "B", "B", "B", "B", "B", "B", "B", "B", "W", "W", "W", "W", "W", "In", "As", "In", "In", "As", "As", "As", "As", "In", "As", "In", "In", "In", "As", "In", "As", "As", "In", "As", "As", "In", "In", "In", "As", "In", "As", "In", "As", "In", "As", "In", "As", "In", "As", "In", "As", "In", "As", "In", "As", "In", "As", "In", "As", "In", "As", "In", "As", "In", "As", "In", "As", "In", "As", "In", "As", "In", "As", "In", "As", "As", "As", "In", "As", "In", "In", "In", "In", "In", "As", "As", "As", "As", "As", "In", "In", "As", "In", "In", "In", "In", "As", "As", "As", "B", "B", "B", "B", "B", "B", "B", "B", "B", "B", "B", "B", "B", "B", "B", "B", "B", "B", "B", "B", "W", "W", "W", "W", "W", "W", "W", "W", "W", "W", "B", "B", "B", "B", "B", "B", "B", "B", "B", "B", "B", "B", "B", "B", "B", "B", "B", "B", "B", "B", "W", "W", "W", "W", "W", "W", "W", "W", "W", "W", "B", "B", "B", "B", "B", "B", "B", "B", "B", "B", "B", "B", "B", "B", "B", "B", "B", "B", "B", "B", "W", "W", "W", "W", "W", "W", "W", "W", "W", "W", "B", "B", "B", "B", "B", "B", "B", "B", "B", "B", "B", "B", "B", "B", "B", "B", "B", "B", "B", "B"], "cartesian_positions_angstrom": [[-8.81, 0.13, -19.024], [-3.599, 0.758, -19.014], [-6.198, 5.016, -19.019], [-1.002, 5.629, -19.004], [-3.593, 3.797, -19.011], [-6.186, 1.984, -19.009], [-8.806, 3.186, -19.005], [-11.37, 4.426, -18.994], [-11.391, 1.35, -18.987], [-1.015, 2.566, -18.972], [-7.934, 4.81, -17.49], [-2.745, 5.413, -17.454], [-7.887, 1.8, -17.458], [-7.022, 0.367, -17.44], [-4.44, 5.203, -17.433], [-5.287, 3.631, -17.429], [-12.243, 2.737, -17.4], [-0.115, 4.184, -17.399], [-5.329, 0.601, -17.408], [-4.459, 2.2, -17.404], [-9.702, 1.597, -17.38], [-1.844, 1.014, -17.366], [-10.52, 0.006, -17.36], [-6.984, 3.378, -17.361], [-10.565, 3.05, -17.336], [-2.749, 2.442, -17.332], [-1.853, 3.979, -17.329], [-12.223, 5.812, -17.326], [-9.706, 4.638, -17.312], [-0.135, 1.167, -17.278], [-3.62, 0.721, -16.009], [-8.679, 0.21, -16.002], [-1.024, 5.536, -15.975], [-8.725, 3.19, -15.968], [-6.145, 5.036, -15.939], [-6.248, 1.893, -14.746], [-4.144, 5.019, -14.228], [-2.541, 2.717, -14.233], [-10.753, 2.885, -14.104], [-7.999, 4.829, -14.06], [-0.099, 4.386, -14.001], [-6.406, 1.659, -11.971], [-10.832, 1.439, -11.895], [-0.1, 6.066, -11.88], [-2.17, 1.588, -11.827], [-4.318, 0.056, -11.781], [-8.522, 0.118, -11.742], [-10.818, 3.035, -9.748], [-8.643, 4.554, -9.72], [-6.456, 3.079, -9.732], [-4.3, 4.576, -9.695], [-12.945, 4.586, -9.698], [-2.134, 3.066, -9.659], [-6.484, 1.532, -7.581], [-10.784, 1.535, -7.569], [-8.638, 6.101, -7.557], [-4.326, 6.116, -7.546], [-12.94, 6.118, -7.542], [-2.154, 1.513, -7.534], [-10.797, 3.054, -5.399], [0.0, 4.581, -5.399], [-6.478, 3.054, -5.399], [-8.638, 4.581, -5.399], [-2.16, 3.054, -5.399], [-4.319, 4.581, -5.399], [-8.638, 0.0, -3.239], [-10.797, 1.527, -3.239], [-4.319, 0.0, -3.239], [-6.478, 1.527, -3.239], [0.0, 0.0, -3.239], [-2.16, 1.527, -3.239], [-6.478, 3.054, -1.08], [-8.638, 4.581, -1.08], [-2.16, 3.054, -1.08], [-4.319, 4.581, -1.08], [-10.797, 3.054, -1.08], [0.0, 4.581, -1.08], [-4.319, 0.0, 1.08], [-6.478, 1.527, 1.08], [0.0, 0.0, 1.08], [-2.16, 1.527, 1.08], [-8.638, 0.0, 1.08], [-10.797, 1.527, 1.08], [-2.16, 3.054, 3.239], [-4.319, 4.581, 3.239], [-10.797, 3.054, 3.239], [0.0, 4.581, 3.239], [-6.478, 3.054, 3.239], [-8.638, 4.581, 3.239], [0.0, 0.0, 5.399], [-2.16, 1.527, 5.399], [-8.638, 0.0, 5.399], [-10.797, 1.527, 5.399], [-4.319, 0.0, 5.399], [-6.478, 1.527, 5.399], [-8.641, 4.57, 7.549], [-0.008, 4.571, 7.552], [-2.165, 3.046, 7.551], [-4.321, 4.57, 7.558], [-6.481, 3.049, 7.552], [-10.806, 3.052, 7.557], [-8.662, 0.037, 9.652], [-12.959, 0.012, 9.671], [-4.318, 6.115, 9.682], [-6.474, 1.517, 9.735], [-2.168, 1.527, 9.738], [-10.818, 1.537, 9.754], [-8.672, 4.483, 11.73], [-12.951, 4.543, 11.81], [-6.472, 3.12, 11.826], [-2.171, 3.108, 11.854], [-4.318, 4.604, 11.868], [-10.83, 3.02, 11.952], [-8.595, 5.971, 13.81], [-0.078, 6.076, 13.888], [-4.432, 0.117, 13.916], [-6.624, 1.57, 13.963], [-2.143, 1.586, 14.018], [-10.736, 1.315, 14.013], [-1.828, 2.303, 16.034], [-6.962, 1.748, 16.057], [-10.484, 1.332, 16.127], [-5.267, 4.958, 16.192], [-0.116, 5.557, 16.224], [-10.466, 4.361, 16.231], [-12.185, 4.118, 16.236], [-6.99, 4.734, 16.24], [-7.901, 0.022, 16.239], [-4.399, 3.51, 16.252], [-9.6, 5.936, 16.252], [-0.088, 2.533, 16.268], [-7.878, 3.172, 16.266], [-2.694, 3.76, 16.275], [-9.578, 2.953, 16.271], [-1.84, 5.328, 16.292], [-2.711, 0.643, 16.297], [-5.225, 1.928, 16.298], [-4.418, 0.44, 16.305], [-12.231, 1.078, 16.324], [-8.731, 1.483, 17.792], [-6.157, 0.271, 17.82], [-11.337, 5.752, 17.83], [-6.156, 3.286, 17.836], [-11.324, 2.699, 17.836], [-0.992, 0.878, 17.849], [-0.969, 3.907, 17.853], [-3.518, 2.101, 17.856], [-8.74, 4.537, 17.868], [-3.579, 5.113, 17.881], [-10.466, 1.219, 19.386], [-0.111, 5.488, 19.398], [-5.306, 4.875, 19.406], [-7.881, 6.112, 19.401], [-5.286, 1.828, 19.41], [-10.478, 4.27, 19.411], [-7.882, 3.04, 19.41], [-0.109, 2.436, 19.42], [-2.703, 0.6, 19.429], [-2.692, 3.65, 19.432], [-8.74, 4.522, 20.066], [-8.742, 1.467, 20.043], [-11.333, 5.743, 20.053], [-11.329, 2.685, 20.057], [-0.966, 0.853, 20.066], [-3.562, 5.126, 20.078], [-0.962, 3.908, 20.069], [-3.555, 2.074, 20.073], [-6.15, 0.247, 20.05], [-6.153, 3.293, 20.059], [-10.476, 4.27, 21.623], [-10.473, 1.213, 21.614], [-0.107, 5.489, 21.626], [-0.105, 2.434, 21.629], [-2.699, 0.6, 21.637], [-5.298, 4.877, 21.626], [-2.698, 3.656, 21.638], [-5.293, 1.822, 21.624], [-7.884, 6.105, 21.617], [-7.886, 3.043, 21.62], [-8.748, 4.454, 23.214], [-8.749, 1.399, 23.214], [-11.337, 5.674, 23.22], [-11.336, 2.618, 23.22], [-0.967, 0.786, 23.226], [-3.563, 5.065, 23.222], [-0.967, 3.841, 23.225], [-3.562, 2.01, 23.222], [-6.156, 0.178, 23.215], [-6.157, 3.232, 23.214], [-9.621, 5.892, 23.215], [-9.621, 2.837, 23.216], [-12.207, 1.004, 23.221], [-12.208, 4.058, 23.223], [-1.841, 2.224, 23.224], [-4.437, 0.394, 23.219], [-1.841, 5.278, 23.225], [-4.437, 3.448, 23.218], [-7.03, 1.615, 23.215], [-7.031, 4.67, 23.214], [-10.475, 4.268, 24.816], [-10.476, 1.212, 24.818], [-0.106, 5.49, 24.825], [-0.107, 2.434, 24.824], [-2.698, 0.604, 24.818], [-5.293, 4.881, 24.812], [-2.698, 3.658, 24.813], [-5.293, 1.827, 24.81], [-7.886, 6.102, 24.81], [-7.886, 3.047, 24.808], [-8.744, 4.52, 26.365], [-8.745, 1.465, 26.369], [-11.333, 5.738, 26.388], [-11.331, 2.684, 26.384], [-0.968, 0.85, 26.397], [-3.558, 5.129, 26.362], [-0.968, 3.907, 26.371], [-3.556, 2.075, 26.373], [-6.155, 0.242, 26.374], [-6.154, 3.299, 26.362], [-10.474, 4.267, 27.036], [-10.476, 1.213, 27.042], [-0.115, 5.479, 27.044], [-0.114, 2.436, 27.041], [-2.703, 0.594, 27.032], [-5.286, 4.878, 27.03], [-2.694, 3.665, 27.028], [-5.292, 1.836, 27.024], [-7.899, 6.103, 27.033], [-7.892, 3.048, 27.03]]}, "structure_relaxed_in_r2scan": {"lattice_angstrom": [[0.0, 6.108, 0.0], [-12.957, 0.0, 0.0], [0.043, -1.727, 47.622]], "species": ["W", "W", "W", "W", "W", "W", "W", "W", "W", "W", "B", "B", "B", "B", "B", "B", "B", "B", "B", "B", "B", "B", "B", "B", "B", "B", "B", "B", "B", "B", "W", "W", "W", "W", "W", "In", "As", "In", "In", "As", "As", "As", "As", "In", "As", "In", "In", "In", "As", "In", "As", "As", "In", "As", "As", "In", "In", "In", "As", "In", "As", "In", "As", "In", "As", "In", "As", "In", "As", "In", "As", "In", "As", "In", "As", "In", "As", "In", "As", "In", "As", "In", "As", "In", "As", "In", "As", "In", "As", "In", "As", "In", "As", "In", "As", "As", "As", "In", "As", "In", "In", "In", "In", "In", "As", "As", "As", "As", "As", "In", "In", "As", "In", "In", "In", "In", "As", "As", "As", "B", "B", "B", "B", "B", "B", "B", "B", "B", "B", "B", "B", "B", "B", "B", "B", "B", "B", "B", "B", "W", "W", "W", "W", "W", "W", "W", "W", "W", "W", "B", "B", "B", "B", "B", "B", "B", "B", "B", "B", "B", "B", "B", "B", "B", "B", "B", "B", "B", "B", "W", "W", "W", "W", "W", "W", "W", "W", "W", "W", "B", "B", "B", "B", "B", "B", "B", "B", "B", "B", "B", "B", "B", "B", "B", "B", "B", "B", "B", "B", "W", "W", "W", "W", "W", "W", "W", "W", "W", "W", "B", "B", "B", "B", "B", "B", "B", "B", "B", "B", "B", "B", "B", "B", "B", "B", "B", "B", "B", "B"], "cartesian_positions_angstrom": [[-8.814, 0.148, -19.038], [-3.586, 0.788, -19.022], [-6.188, 5.019, -19.032], [-0.991, 5.647, -19.007], [-3.6, 3.794, -18.997], [-6.192, 1.992, -18.993], [-8.799, 3.216, -19.026], [-11.354, 4.436, -18.993], [-11.374, 1.36, -18.987], [-1.037, 2.539, -18.969], [-7.946, 4.835, -17.488], [-2.741, 5.423, -17.433], [-7.88, 1.83, -17.45], [-7.026, 0.391, -17.442], [-4.436, 5.215, -17.421], [-5.285, 3.658, -17.426], [-12.24, 2.765, -17.441], [-0.107, 4.205, -17.415], [-5.327, 0.604, -17.419], [-4.458, 2.228, -17.366], [-9.69, 1.63, -17.387], [-1.835, 1.026, -17.323], [-10.518, 0.026, -17.384], [-6.985, 3.4, -17.358], [-10.552, 3.076, -17.341], [-2.742, 2.441, -17.322], [-1.843, 3.996, -17.366], [-12.216, 5.838, -17.339], [-9.726, 4.659, -17.29], [-0.129, 1.186, -17.316], [-3.658, 0.726, -16.01], [-8.69, 0.233, -16.029], [-0.997, 5.551, -16.01], [-8.725, 3.221, -15.979], [-6.171, 5.068, -15.964], [-6.196, 1.9, -14.675], [-4.159, 4.982, -14.222], [-2.531, 2.739, -14.282], [-10.744, 2.846, -14.11], [-8.05, 4.862, -14.07], [-0.096, 4.366, -13.987], [-6.431, 1.632, -11.954], [-10.845, 1.416, -11.885], [-0.127, 6.045, -11.897], [-2.186, 1.584, -11.848], [-4.332, 0.031, -11.829], [-8.54, 0.093, -11.747], [-10.838, 3.02, -9.756], [-8.656, 4.535, -9.709], [-6.45, 3.079, -9.739], [-4.294, 4.575, -9.703], [-12.964, 4.577, -9.697], [-2.145, 3.036, -9.68], [-6.485, 1.53, -7.577], [-10.79, 1.53, -7.562], [-8.639, 6.099, -7.565], [-4.328, 6.109, -7.558], [-12.945, 6.112, -7.552], [-2.159, 1.51, -7.529], [-10.797, 3.054, -5.399], [0.0, 4.581, -5.399], [-6.478, 3.054, -5.399], [-8.638, 4.581, -5.399], [-2.16, 3.054, -5.399], [-4.319, 4.581, -5.399], [-8.638, 0.0, -3.239], [-10.797, 1.527, -3.239], [-4.319, 0.0, -3.239], [-6.478, 1.527, -3.239], [0.0, 0.0, -3.239], [-2.16, 1.527, -3.239], [-6.478, 3.054, -1.08], [-8.638, 4.581, -1.08], [-2.16, 3.054, -1.08], [-4.319, 4.581, -1.08], [-10.797, 3.054, -1.08], [0.0, 4.581, -1.08], [-4.319, 0.0, 1.08], [-6.478, 1.527, 1.08], [0.0, 0.0, 1.08], [-2.16, 1.527, 1.08], [-8.638, 0.0, 1.08], [-10.797, 1.527, 1.08], [-2.16, 3.054, 3.239], [-4.319, 4.581, 3.239], [-10.797, 3.054, 3.239], [0.0, 4.581, 3.239], [-6.478, 3.054, 3.239], [-8.638, 4.581, 3.239], [0.0, 0.0, 5.399], [-2.16, 1.527, 5.399], [-8.638, 0.0, 5.399], [-10.797, 1.527, 5.399], [-4.319, 0.0, 5.399], [-6.478, 1.527, 5.399], [-8.65, 4.573, 7.552], [-0.016, 4.569, 7.55], [-2.168, 3.032, 7.572], [-4.324, 4.561, 7.547], [-6.489, 3.044, 7.564], [-10.811, 3.047, 7.57], [-8.676, 0.021, 9.685], [-12.981, -0.004, 9.691], [-4.322, 6.094, 9.686], [-6.484, 1.493, 9.719], [-2.181, 1.523, 9.757], [-10.836, 1.522, 9.75], [-8.67, 4.453, 11.727], [-12.98, 4.527, 11.82], [-6.461, 3.079, 11.828], [-2.188, 3.075, 11.922], [-4.328, 4.584, 11.858], [-10.841, 3.019, 11.948], [-8.657, 5.87, 13.875], [-0.054, 6.021, 13.94], [-4.549, 0.03, 13.958], [-6.711, 1.516, 13.922], [-2.213, 1.447, 14.015], [-10.764, 1.311, 13.971], [-1.814, 2.32, 16.025], [-6.945, 1.764, 16.055], [-10.484, 1.334, 16.128], [-5.256, 4.977, 16.176], [-0.11, 5.569, 16.245], [-10.456, 4.371, 16.215], [-12.181, 4.129, 16.212], [-7.0, 4.742, 16.228], [-7.897, 0.026, 16.247], [-4.388, 3.538, 16.252], [-9.602, 5.948, 16.261], [-0.088, 2.55, 16.266], [-7.872, 3.184, 16.242], [-2.687, 3.754, 16.275], [-9.572, 2.971, 16.234], [-1.833, 5.35, 16.325], [-2.688, 0.674, 16.285], [-5.218, 1.933, 16.316], [-4.409, 0.469, 16.329], [-12.22, 1.095, 16.335], [-8.72, 1.499, 17.778], [-6.158, 0.267, 17.806], [-11.343, 5.73, 17.831], [-6.158, 3.289, 17.814], [-11.316, 2.705, 17.821], [-0.981, 0.896, 17.838], [-0.967, 3.912, 17.848], [-3.516, 2.119, 17.851], [-8.731, 4.538, 17.858], [-3.573, 5.108, 17.863], [-10.457, 1.23, 19.378], [-0.102, 5.501, 19.391], [-5.29, 4.887, 19.396], [-7.87, 6.121, 19.387], [-5.267, 1.842, 19.403], [-10.467, 4.283, 19.401], [-7.87, 3.056, 19.399], [-0.098, 2.453, 19.41], [-2.687, 0.618, 19.412], [-2.686, 3.669, 19.424], [-8.736, 4.531, 20.045], [-8.737, 1.476, 20.006], [-11.331, 5.744, 20.018], [-11.326, 2.686, 20.026], [-0.958, 0.861, 20.036], [-3.558, 5.13, 20.047], [-0.96, 3.916, 20.039], [-3.548, 2.086, 20.042], [-6.142, 0.252, 20.021], [-6.15, 3.296, 20.027], [-10.462, 4.279, 21.625], [-10.463, 1.222, 21.612], [-0.093, 5.501, 21.632], [-0.1, 2.432, 21.616], [-2.676, 0.615, 21.63], [-5.288, 4.88, 21.623], [-2.691, 3.663, 21.632], [-5.28, 1.827, 21.624], [-7.876, 6.106, 21.608], [-7.869, 3.055, 21.611], [-8.742, 4.45, 23.213], [-8.74, 1.396, 23.207], [-11.331, 5.669, 23.228], [-11.332, 2.613, 23.22], [-0.961, 0.787, 23.23], [-3.555, 5.062, 23.22], [-0.96, 3.841, 23.227], [-3.552, 2.011, 23.23], [-6.146, 0.178, 23.211], [-6.147, 3.228, 23.218], [-9.613, 5.886, 23.219], [-9.616, 2.826, 23.21], [-12.203, 0.995, 23.232], [-12.204, 4.049, 23.23], [-1.834, 2.22, 23.236], [-4.426, 0.389, 23.227], [-1.836, 5.275, 23.224], [-4.426, 3.444, 23.235], [-7.022, 1.612, 23.218], [-7.025, 4.663, 23.227], [-10.473, 4.257, 24.828], [-10.47, 1.208, 24.823], [-0.104, 5.491, 24.832], [-0.097, 2.44, 24.832], [-2.688, 0.6, 24.832], [-5.281, 4.886, 24.822], [-2.68, 3.668, 24.828], [-5.283, 1.825, 24.822], [-7.865, 6.113, 24.813], [-7.878, 3.055, 24.813], [-8.741, 4.527, 26.389], [-8.739, 1.471, 26.399], [-11.334, 5.743, 26.421], [-11.329, 2.688, 26.421], [-0.96, 0.854, 26.437], [-3.555, 5.132, 26.401], [-0.962, 3.908, 26.42], [-3.548, 2.079, 26.413], [-6.152, 0.244, 26.407], [-6.15, 3.298, 26.393], [-10.465, 4.272, 27.046], [-10.473, 1.22, 27.051], [-0.106, 5.483, 27.054], [-0.107, 2.438, 27.052], [-2.694, 0.601, 27.053], [-5.274, 4.881, 27.053], [-2.676, 3.677, 27.051], [-5.281, 1.84, 27.045], [-7.89, 6.111, 27.049], [-7.878, 3.064, 27.033]]}}], "notes_on_the_results": {"notes": ["at electron barriers under 0.11 eV the Fermi level is inside r²SCAN's own conduction band, whose electrons may hold the barrier up", "the search could add or remove atoms at the chemical potentials given, as if from a reservoir, and the interface energy includes what that gained; had the two crystals been their only source, with pure elements left over, the same cells would give 2.22 J/m², or less if those elements reacted in turn"]}, "run_times": ["structure search with the learned potential PET-MAD, 3 runs (229 to 402 atoms): 1,482 to 2,475 s each on 16 vCPUs (AMD EPYC, Intel Xeon).", "r²SCAN relaxation in our DFT code (229 atoms): 685 s on 16 vCPUs (Intel Xeon).", "r²SCAN single point in our DFT code (229 atoms): 356 s on 60 vCPUs (AMD EPYC)."]}